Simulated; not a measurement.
{"formula": "W6Mo5Cr", "space_group": "P-1", "property": "electric field gradients and quadrupole couplings", "method": {"name": "r²SCAN", "program": "dft", "known_error": "In our tests on 74 crystals, 83 quadrupole couplings of various elements lay typically 10% from the measured ones, and within 25% four times in five, though small ones can be far off."}, "notes": ["The gradients are for atoms at rest. Vzz is the tensor's principal value of largest size. A coupling is the size of eQVzz/h, for the isotope's tabulated quadrupole moment Q (Stone, IAEA, INDC(NDS)-0833, 2021). A site's number counts its element's sites in the structure's order.", "Spin–orbit coupling is left out, which can move the gradients at and beside W. In our tests it moved some heavy elements' by next to nothing, and Bi's in Bi₂Se₃ by over half.", "We haven't compared a gradient at W1, W2 and W3 with measurement, so the known error doesn't cover it.", "The remaining notes are on the crystal's structure and ground state.", "r²SCAN puts the magnetic metals Cr, Fe and Co too low in energy beside many of their compounds, so one that has been made can seem unstable, most of all where that element is among its competing phases."], "caution": "Some of these results are doubtful; see the notes after them.", "values": {"sites": {"W1": {"Vzz_1e21_V_per_m2": 4.34, "asymmetry": 0.68}, "W2": {"Vzz_1e21_V_per_m2": 5.0, "asymmetry": 0.45}, "W3": {"Vzz_1e21_V_per_m2": 5.27, "asymmetry": 0.29}, "Mo1": {"Vzz_1e21_V_per_m2": -2.23, "asymmetry": 0.78, "isotope": "95Mo", "quadrupole_coupling_size_MHz": 1.19, "highest_NQR_line_MHz": 0.326}, "Mo2": {"Vzz_1e21_V_per_m2": -2.05, "asymmetry": 0.71, "isotope": "95Mo", "quadrupole_coupling_size_MHz": 1.09, "highest_NQR_line_MHz": 0.303}, "Mo3": {"Vzz_1e21_V_per_m2": -1.84, "asymmetry": 0.21, "isotope": "95Mo", "quadrupole_coupling_size_MHz": 0.981, "highest_NQR_line_MHz": 0.292}, "Cr": {"Vzz_1e21_V_per_m2": 0.65, "asymmetry": 0.89, "Vzz_axis": "at 88° to its shortest bond (to W)", "isotope": "53Cr", "quadrupole_coupling_size_MHz": 2.34, "highest_NQR_line_MHz": 1.32}}}, "structure": {"cell": {"a": 5.202, "b": 5.443, "c": 6.839, "alpha": 82.48, "beta": 78.12, "gamma": 79.89}, "sites": [["W", "2i", 0.1653, 0.5827, 0.3301], ["W", "2i", 0.1658, 0.0844, 0.3317], ["W", "2i", 0.4977, 0.2522, 0.0001], ["Mo", "1a", 0, 0, 0], ["Mo", "2i", 0.331, 0.6652, 0.6695], ["Mo", "2i", 0.3321, 0.1677, 0.6682], ["Cr", "1c", 0, 0.5, 0]], "relaxed_in": "r²SCAN", "starting_structure": "a calculated one from the Alexandria database"}, "ground_state": {"method": "r²SCAN", "program": "dft", "energy_above_hull_meV_per_atom": 57, "magnetic_order": "none"}, "notes_on_the_results": {"notes": ["At Cr, a coarser mesh of k-points changes the gradient by 12%.", "By Löwdin's projections, Cr's d orbitals hold 5.15 electrons, and dxy + dx²−y² − (dxz + dyz)/2 − dz² is +0.03, with z along the axis of Vzz. These counts move charge from anions to cations, so they compare only between sites with like neighbours, and to about 0.03 electron. A positive imbalance makes Vzz more positive, but uneven p orbitals, which aren't counted, often outweigh it.", "At W1, W2, W3, Mo1, Mo2 and Mo3, a coarser mesh of k-points may change the gradient by up to a quarter, or by 0.04 × 10²¹ V/m² where it is small.", "Where the asymmetry is near 1, Vzz's sign and axis say little."]}, "run_times": {"this_property": ["r²SCAN single point with electric field gradients, 2 runs (12 atoms): 38 s (528 k-points) and 72 s (1,080 k-points) on 16 vCPUs (Intel Xeon).", "r²SCAN single point (12 atoms, 528 k-points): 47 s on 16 vCPUs (Intel Xeon).", "Together these used 42 vCPU-minutes."]}}